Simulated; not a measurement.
{"formula": "Mn6O11F", "space_group": "Amm2", "property": "relaxed structure and formation energy", "method": {"name": "r²SCAN+U (U = 1.7 eV on Mn)", "program": "dft", "known_error": "On oxides and halides with a U in our tests, it missed measured formation enthalpies by 0.03 eV per atom and volumes by 1% on average. Its competing phases and elements may have used any of our builds. Put on one zero, their energies agreed within 0.13 meV per atom in nine of ten, but about one magnetic run in fifty ended in another state."}, "notes": ["A learned potential took the relaxation's first steps, and DFT finished it. No distortion of lower symmetry was looked for, except any that an order of spins or orbitals brings, so the crystal may be unstable against one.", "The hull is built from a list of measured and predicted phases of these elements, in the same method. Most of those were relaxed by a learned potential and then loosely by DFT, which in a few left the potential's cell as it was.", "The energies of the metals with a U, and of O₂, F₂ and Cl₂, each have a shift that is fitted to measured formation enthalpies.", "In our tests on fluorides of Cr and Co, the method favoured the metal's higher valence by about 0.2 eV per metal atom, which bears on the energy above the hull.", "The states at the Fermi level are averaged over about 0.1 eV.", "A label such as Mn1 counts that element's sites, in the structure's order.", "The formation energy is relative to Mn's fitted energy, O₂'s fitted energy and F₂'s fitted energy.", "r²SCAN+U can choose the wrong magnetic order, or give one to a crystal that really has none."], "caution": "Some of these results are doubtful; see the notes after them.", "structure": {"cell": {"a": 2.91, "b": 18.577, "c": 6.329}, "sites": [["Mn", "2a", 0, 0, 0], ["Mn", "2b", 0.5, 0, 0.4726], ["Mn", "4d", 0, 0.167, 0.4892], ["Mn", "4e", 0.5, 0.1669, 0.9896], ["O", "2a", 0, 0, 0.2908], ["O", "4d", 0, 0.1664, 0.1837], ["O", "4d", 0, 0.1663, 0.7952], ["O", "4e", 0.5, 0.0647, 0.9881], ["O", "4e", 0.5, 0.1015, 0.4901], ["O", "4e", 0.5, 0.2314, 0.4894], ["F", "2a", 0, 0, 0.6897]], "relaxed_in": "r²SCAN+U (U = 1.7 eV on Mn)", "before_relaxation": {"source": "a calculated one from the Materials Project", "space_group": "Amm2", "cell": {"a": 2.969, "b": 18.935, "c": 6.422}, "sites": [["Mn", "2a", 0, 0, 0], ["Mn", "2b", 0.5, 0, 0.4721], ["Mn", "4d", 0, 0.1668, 0.4865], ["Mn", "4e", 0.5, 0.1669, 0.9884], ["O", "2a", 0, 0, 0.2896], ["O", "4d", 0, 0.1662, 0.1827], ["O", "4d", 0, 0.1663, 0.7937], ["O", "4e", 0.5, 0.0646, 0.9853], ["O", "4e", 0.5, 0.101, 0.4918], ["O", "4e", 0.5, 0.2313, 0.4881], ["F", "2a", 0, 0, 0.688]]}}, "values": {"formation_energy_eV_per_atom": -1.899, "energy_above_hull_meV_per_atom": 30, "band_gap_eV": 0.0, "states_at_fermi_level_per_eV_per_atom": 0.07, "unenhanced_sommerfeld_coefficient_mJ_per_K2_per_mol_of_atoms": 0.16, "density_g_per_cm3": 5.09, "volume_Å3_per_atom": 9.5, "magnetic_order": "antiferromagnetic", "kind_of_order_is_decided_in_this_method": false, "net_moment_μB_per_formula_unit": 0.0, "dimensions_of_bonding": 3, "is_polar": true, "nearest_neighbours_Å": {"Mn–O": 1.84, "Mn–F": 1.96}, "neighbours": {"Mn1": "5 O (1 at 1.84 and 4 at 1.89 Å) and 1 F at 1.96 Å [MnO₅F octahedron, angles 79 to 101°]", "Mn2": "4 O (2 at 1.85 and 2 at 1.89 Å) and 2 F at 2.00 Å [MnO₄F₂ octahedron, angles 82 to 103°]", "Mn3 and Mn4": "6 O at 1.88 to 1.94 Å [MnO₆ octahedron, angles 79 to 101°]", "O1": "3 Mn (1 at 1.84 and 2 at 1.85 Å)", "O2, O3, O4 and O5": "3 Mn at 1.89 to 1.94 Å", "O6": "3 Mn (2 at 1.88 and 1 at 1.89 Å)", "F": "3 Mn (1 at 1.96 and 2 at 2.00 Å)"}, "shortest_distances_of_other_pairs_Å": {"Mn–Mn": 2.91}, "lowest_mixture_of_other_formulas": [{"formula": "MnO2", "space_group": "P4_2/mnm", "share_of_atoms": 0.917, "formation_energy_eV_per_atom": -1.836, "structure_is_from": "the Materials Project"}, {"formula": "MnF2", "space_group": "P4_2/mnm", "share_of_atoms": 0.083, "formation_energy_eV_per_atom": -2.953, "structure_is_from": "the Materials Project"}], "energy_above_that_mixture_meV_per_atom": 30}, "notes_on_the_results": {"notes": ["Through its 5 O and 1 F, Mn1 shares edges with 2 Mn, and corners with 8 Mn (Mn–O/F–Mn 128 to 133°). Through its 4 O and 2 F, Mn2 shares edges with 2 Mn, and corners with 8 Mn (Mn–O/F–Mn 128 to 133°). Through their 6 O, Mn3 and Mn4 each share edges with 2 Mn, and corners with 8 Mn (Mn–O–Mn 129 to 130°).", "Another structure of this formula, one from the Materials Project in space group C2, lies 1 meV per atom below the crystal, which counts as a tie, and has nearly the same volume.", "The magnetic order is undecided, since the lowest states are too close to rank with confidence.", "Occupations of the d shells' natural orbitals, out of 1 for each spin, with U = 1.7 eV on Mn: Mn1, majority 0.99 × 2, 0.98, 0.60, 0.48 and minority 0.32, 0.24, 0.13 × 2, 0.08; Mn2, majority 0.99 × 2, 0.98, 0.78, 0.53 and minority 0.25, 0.19, 0.13, 0.10, 0.06; Mn3, majority 0.99 × 3, 0.51, 0.46 and minority 0.32, 0.29, 0.15, 0.14, 0.09; Mn4, majority 0.99 × 2, 0.98, 0.51, 0.47 and minority 0.32, 0.30, 0.15, 0.14, 0.08.", "The electrons with a U may settle in several states, and this is the lowest that a search found in this cell.", "The crystal comes out as a metal with its U, which suits insulators: a U favours moments, and an order of charges or orbitals that would open a gap can be missed."]}, "run_times": {"relaxation_and_ground_state": ["The learned potential PET-OMat, first guess at the structure, which DFT may not use (18 atoms): 12 s on 4 vCPUs (Intel Xeon).", "r²SCAN+U single point, 21 runs (spin-polarised): from 19 s (18 atoms, 48 k-points) to 51 s (18 atoms, 120 k-points, light settings) on 4 vCPUs (Intel Xeon), summing to 14 min.", "r²SCAN+U single point, 33 runs (spin-polarised): from 6 s (18 atoms, 120 k-points, light settings) to 81 s (72 atoms, 72 k-points, light settings) on 16 vCPUs, summing to 11 min.", "r²SCAN+U search for the lowest filling of the orbitals, 2 runs (spin-polarised, light settings): 82 s (36 atoms, 15 k-points) and 2.8 min (18 atoms, 18 k-points) on 4 vCPUs (Intel Xeon).", "r²SCAN+U relaxation, 7 runs (spin-polarised): from 26 s (18 atoms, 264 k-points, 5 steps) to 79 s (18 atoms, 264 k-points, 7 steps) on 16 vCPUs, summing to 6.7 min.", "r²SCAN+U single point with band energies (36 atoms, 260 k-points, bands at 150 k-points, spin-polarised): 1.8 min on 16 vCPUs (AMD EPYC).", "Together these used 6.5 vCPU-hours."]}}